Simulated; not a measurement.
{"material": "amorphous SiO₂/largely crystalline HfO₂ with an oxide layer of 75% Na and 25% Dy", "family": "dipole layers between amorphous silica and largely crystalline hafnia", "design": {"dopant": "Na", "codopant": "Dy", "share": 25}, "added_cations_1e14_per_cm2": {"Dy": 1.81, "Na": 5.44}, "method": "Learned potentials made this structure. NEP89 quenched the two films, and PET-MAD relaxed them, and then, with every mass set to 25 u, melted the middle of the stack at 5000 K, held it at 3200 K for 4.5 ps, cooled it to 1400 K in 9 ps and then to 100 K, and relaxed it. r²SCAN in our DFT code at 500 eV (PAW, Γ point, dipole correction) then relaxed it for up to 12 steps, towards 0.12 eV/Å. Atoms tagged 0 stayed where the potentials put them, and those tagged 2 moved as one body. The undoped stacks' and crystalline oxides' values were calculated beforehand in our DFT code, with the same PAW files. A threshold shift is the vacuum step of a blank, which is the same stack with a layer of HfO₂, less this stack's. The learned potential is poor for open 4f shells, so it melted Y in place of Dy, and only the DFT relaxation tells the two apart. There Dy is trivalent, with its 4f electrons held in the core, so their levels are left out of the gap.", "check_against_measurements": "This method missed its check: for six elements, differences between mean shifts were 0.32 V off, where 0.25 was allowed and predicting no change gives 0.44. That supports a large change's direction, and not its size. The other quantities are unchecked. Measured with Dy alone, in other stacks: about −0.25 V from a 1 nm cap, of which an unknown share reached the interface (Van Elshocht et al., Journal of Vacuum Science and Technology B 27, 209, 2009). No measured shift was compared for Na.", "limits": "There is no silicon channel, gate metal or fixed charge, and the layer was put at the interface by hand. The potentials have no explicit long-range electrostatics. PET-MAD's energies favour large dipoles more than r²SCAN's do, so it probably exaggerates differences between layers. The slab's free faces can set its gap. The melt's height is fixed by an assumed volume for each oxide, which the added thickness mostly repeats.", "note": "This is one small glass. Its step scatters from glass to glass by 0.6 to 1.2 V, depending on the layer, so only the mean of many is a prediction. A state's shares are as our DFT code divides it among the atoms, and another division would give other shares.", "caution": "Some of these results are doubtful; see the notes after them.", "zero_of_the_shifts": "The blank only adds HfO₂ to HfO₂, which should shift nothing, yet its vacuum step lies 0.26 ± 0.05 V from that of the stack with no layer, for an unknown cause. So the zero of these shifts is unsure by about that much, and those from the blank were mostly more negative than the measured ones.", "threshold_shift_of_all_cells_V": {"mean": -1.34, "standard_error": 0.082, "cells": 127, "mean_from_the_stack_with_no_layer": -1.087}, "r2SCAN": {"vacuum_step_hafnia_less_silica_eV": 0.089, "slab_gap_eV": 4.136, "highest_filled_state_shares": {"Si": 0.04, "O": 0.95, "Hf": 0.0, "Na": 0.01, "Dy": 0.0}, "lowest_empty_state_shares": {"Si": 0.01, "O": 0.41, "Hf": 0.51, "Na": 0.07, "Dy": 0.01}, "threshold_shift_V": -1.629, "largest_force_left_eV_per_angstrom": 0.858, "dopants": {"Dy": {"effective_coordination_number": 4.72, "oxygen_bond_angstrom": 2.204, "share_of_its_oxygens_on_Si": 0.5, "share_of_its_oxygens_on_Hf": 0.5}, "Na": {"effective_coordination_number": 3.82, "oxygen_bond_angstrom": 2.331, "share_of_its_oxygens_on_Si": 0.7, "share_of_its_oxygens_on_Hf": 0.48}}, "Si_O_Si_bridges": 43, "oxygens_on_one_Si": 11, "O_O_bonds": 0}, "structure_from_the_learned_potentials": {"cell_angstrom": [10.5, 10.5, 29.0], "elements": "Si O Si O O O O Si Si Si O Si Si O O O O O Si O O O Si Si O O Si O O Si Si O Si O O O O O Si O O Si O O O O O Si Si O O O O Si Si O O O O O O Si Si O O O O Si O Si O O O Hf Hf O Hf Hf O Hf Hf O O O O O O O O O Hf Hf Hf O O O O O O O Hf Hf Hf Hf O O O O Hf O O O Hf O O Hf O O O O O Hf O O O O O Hf O O O O Hf O Hf Hf Hf Hf O O O O O Hf O O O Na Na O Na Na Dy O Na Na Dy O", "tags": "11111001000011011001110101010110000100111000010100101100000111001011101122211121121121111122211112121112121211111212221211212212111211111211122111111111111111", "positions_angstrom": [[6.322, 6.956, 9.762], [0.668, 0.401, 12.356], [0.776, 3.519, 10.735], [1.908, 10.285, 14.569], [7.143, 0.436, 9.897], [4.228, 0.771, 6.18], [3.615, 0.023, 8.535], [0.627, 6.238, 10.223], [8.544, 1.323, 6.296], [1.654, 8.799, 6.8], [7.317, 7.693, 6.277], [6.32, 3.353, 6.332], [5.704, 8.624, 16.441], [6.587, 3.525, 10.518], [10.498, 6.438, 8.721], [6.754, 6.103, 11.075], [2.246, 6.17, 10.366], [3.289, 8.769, 6.631], [4.272, 9.977, 7.15], [6.739, 8.456, 10.139], [2.006, 8.465, 12.664], [0.79, 6.076, 13.559], [1.027, 1.058, 6.011], [5.553, 3.143, 9.302], [3.034, 5.487, 8.197], [4.462, 2.16, 10.01], [7.544, 6.204, 6.92], [10.395, 4.895, 10.774], [8.376, 9.32, 8.16], [3.756, 0.985, 10.903], [5.955, 4.716, 11.536], [3.107, 3.1, 7.306], [0.102, 6.146, 7.142], [7.594, 2.522, 5.747], [7.888, 10.376, 5.88], [6.133, 4.26, 13.015], [9.104, 5.886, 6.613], [1.35, 9.315, 8.342], [1.116, 9.701, 13.306], [9.652, 10.499, 10.225], [10.111, 2.391, 10.889], [2.081, 4.222, 7.841], [1.308, 1.248, 7.617], [0.946, 4.78, 6.834], [2.177, 1.953, 5.233], [1.679, 3.466, 12.043], [8.712, 1.345, 7.94], [6.312, 9.875, 10.865], [7.343, 9.203, 6.88], [6.665, 4.953, 6.34], [3.647, 1.284, 12.498], [1.139, 9.95, 5.753], [4.729, 10.18, 10.788], [3.776, 5.635, 9.738], [8.544, 0.18, 9.064], [5.803, 9.532, 7.272], [6.145, 2.661, 7.81], [0.892, 7.412, 6.492], [7.179, 6.339, 8.499], [0.043, 7.358, 11.269], [1.475, 3.594, 9.233], [9.848, 0.946, 11.587], [2.012, 0.276, 8.728], [4.918, 3.121, 5.495], [4.352, 5.075, 11.229], [10.025, 1.533, 5.651], [2.204, 0.798, 10.254], [0.716, 7.436, 12.778], [4.925, 4.565, 8.947], [3.613, 2.255, 6.006], [4.725, 6.998, 9.433], [6.756, 9.73, 12.39], [2.086, 9.685, 21.918], [9.092, 8.014, 23.048], [0.353, 5.577, 21.44], [0.297, 6.403, 19.591], [9.073, 2.663, 20.819], [9.068, 2.69, 16.722], [9.102, 4.588, 21.945], [2.302, 2.993, 17.049], [5.566, 7.816, 19.32], [7.343, 6.769, 23.176], [9.216, 9.859, 18.143], [7.274, 1.03, 20.588], [5.591, 1.622, 22.622], [3.694, 1.214, 16.693], [0.432, 9.003, 19.753], [7.549, 1.278, 16.64], [3.891, 3.646, 20.432], [7.355, 8.889, 19.583], [3.834, 0.286, 22.455], [7.335, 0.286, 22.467], [5.59, 8.022, 23.042], [3.951, 9.019, 19.587], [2.257, 1.777, 18.868], [4.161, 3.805, 16.847], [0.4, 1.775, 17.001], [3.845, 9.208, 23.758], [5.687, 9.688, 17.793], [9.093, 1.618, 22.638], [0.402, 0.459, 18.656], [3.473, 1.073, 14.521], [3.822, 0.35, 18.613], [3.853, 5.58, 21.438], [3.928, 6.463, 19.48], [2.092, 1.622, 22.62], [7.19, 6.149, 19.454], [2.082, 7.115, 21.241], [7.646, 5.671, 17.61], [3.969, 1.07, 20.59], [8.991, 1.828, 18.855], [5.63, 1.737, 18.623], [2.094, 2.748, 20.772], [5.603, 4.594, 21.935], [1.849, 4.286, 18.544], [0.332, 0.284, 22.465], [5.583, 7.114, 21.236], [3.843, 6.767, 23.179], [9.171, 6.982, 17.577], [0.338, 9.204, 23.767], [6.871, 9.054, 15.446], [7.467, 0.329, 18.613], [7.332, 9.207, 23.767], [9.293, 4.43, 17.763], [2.102, 4.592, 21.937], [0.343, 6.763, 23.185], [7.331, 3.628, 20.402], [7.358, 5.578, 21.438], [0.296, 3.632, 20.502], [8.693, 1.054, 12.681], [5.486, 1.517, 14.808], [5.592, 9.687, 21.906], [5.607, 2.477, 16.673], [2.078, 9.838, 18.115], [0.575, 5.539, 17.737], [9.24, 8.05, 19.323], [5.592, 2.646, 20.822], [2.089, 8.017, 23.047], [9.368, 3.14, 14.831], [1.833, 7.105, 17.556], [0.347, 1.117, 20.599], [9.096, 7.111, 21.24], [9.086, 9.681, 21.921], [2.167, 7.963, 19.315], [6.108, 7.176, 17.308], [2.51, 2.709, 14.791], [7.008, 3.956, 16.732], [2.087, 8.694, 16.08], [3.787, 3.702, 12.902], [10.32, 8.655, 13.563], [3.839, 6.071, 16.961], [8.09, 3.239, 12.727], [0.751, 3.948, 14.046], [1.178, 4.499, 16.111], [8.241, 7.892, 12.082], [4.502, 6.593, 7.037], [7.253, 0.272, 14.23], [4.228, 8.421, 15.948]]}, "structure_after_r2SCAN": {"cell_angstrom": [10.5, 10.5, 29.0], "elements": "Si O Si O O O O Si Si Si O Si Si O O O O O Si O O O Si Si O O Si O O Si Si O Si O O O O O Si O O Si O O O O O Si Si O O O O Si Si O O O O O O Si Si O O O O Si O Si O O O Hf Hf O Hf Hf O Hf Hf O O O O O O O O O Hf Hf Hf O O O O O O O Hf Hf Hf Hf O O O O Hf O O O Hf O O Hf O O O O O Hf O O O O O Hf O O O O Hf O Hf Hf Hf Hf O O O O O Hf O O O Na Na O Na Na Dy O Na Na Dy O", "tags": "11111001000011011001110101010110000100111000010100101100000111001011101122211121121121111122211112121112121211111212221211212212111211111211122111111111111111", "positions_angstrom": [[6.344, 7.0, 9.744], [0.687, 0.449, 12.316], [0.86, 3.559, 10.692], [1.875, 10.389, 14.562], [7.169, 0.459, 9.904], [4.228, 0.771, 6.18], [3.615, 0.023, 8.535], [0.662, 6.297, 10.221], [8.544, 1.323, 6.296], [1.654, 8.799, 6.8], [7.317, 7.693, 6.277], [6.32, 3.353, 6.332], [5.93, 8.93, 16.056], [6.599, 3.564, 10.519], [10.498, 6.438, 8.721], [6.763, 6.17, 11.073], [2.282, 6.196, 10.351], [3.289, 8.769, 6.631], [4.272, 9.977, 7.15], [6.743, 8.498, 10.071], [1.967, 8.488, 12.761], [0.612, 6.146, 13.488], [1.027, 1.058, 6.011], [5.564, 3.142, 9.309], [3.034, 5.487, 8.197], [4.499, 2.14, 10.015], [7.544, 6.204, 6.92], [10.485, 4.937, 10.814], [8.376, 9.32, 8.16], [3.791, 0.933, 10.861], [5.995, 4.779, 11.526], [3.107, 3.1, 7.306], [0.102, 6.146, 7.142], [7.594, 2.522, 5.747], [7.888, 10.376, 5.88], [6.289, 4.404, 13.012], [9.104, 5.886, 6.613], [1.35, 9.315, 8.342], [1.086, 9.779, 13.323], [9.732, 10.553, 10.14], [10.192, 2.452, 10.86], [2.081, 4.222, 7.841], [1.308, 1.248, 7.617], [0.946, 4.78, 6.834], [2.177, 1.953, 5.233], [1.889, 3.482, 11.891], [8.712, 1.345, 7.94], [6.338, 9.876, 10.836], [7.343, 9.203, 6.88], [6.665, 4.953, 6.34], [3.724, 1.168, 12.453], [1.139, 9.95, 5.753], [4.751, 10.129, 10.702], [3.796, 5.644, 9.735], [8.544, 0.18, 9.064], [5.803, 9.532, 7.272], [6.145, 2.661, 7.81], [0.892, 7.412, 6.492], [7.179, 6.339, 8.499], [0.095, 7.469, 11.193], [1.464, 3.578, 9.183], [9.913, 0.99, 11.491], [2.012, 0.276, 8.728], [4.918, 3.121, 5.495], [4.392, 5.102, 11.242], [10.025, 1.533, 5.651], [2.222, 0.794, 10.248], [0.602, 7.532, 12.747], [4.908, 4.547, 8.953], [3.613, 2.255, 6.006], [4.748, 6.996, 9.411], [6.736, 9.763, 12.373], [2.356, 9.912, 21.574], [9.362, 8.241, 22.704], [0.623, 5.804, 21.096], [0.553, 6.627, 19.223], [9.344, 2.892, 20.49], [9.269, 2.892, 16.453], [9.371, 4.815, 21.601], [2.565, 3.118, 16.7], [5.824, 8.045, 18.973], [7.612, 6.996, 22.832], [9.474, 10.091, 17.839], [7.554, 1.264, 20.263], [5.86, 1.849, 22.278], [3.99, 1.408, 16.492], [0.694, 9.216, 19.417], [7.78, 1.441, 16.328], [4.162, 3.876, 20.088], [7.596, 9.109, 19.243], [4.103, 0.513, 22.111], [7.604, 0.513, 22.123], [5.859, 8.249, 22.698], [4.223, 9.231, 19.276], [2.5, 1.968, 18.562], [4.406, 3.956, 16.475], [0.62, 1.994, 16.72], [4.114, 9.435, 23.414], [5.937, 9.913, 17.432], [9.362, 1.845, 22.294], [0.685, 0.655, 18.32], [3.689, 0.901, 14.46], [4.084, 0.572, 18.353], [4.123, 5.808, 21.094], [4.202, 6.676, 19.173], [2.361, 1.849, 22.276], [7.429, 6.372, 19.053], [2.351, 7.342, 20.897], [7.898, 5.912, 17.218], [4.228, 1.319, 20.273], [9.208, 2.074, 18.522], [5.909, 1.951, 18.339], [2.362, 2.983, 20.435], [5.873, 4.821, 21.591], [2.152, 4.49, 18.217], [0.602, 0.511, 22.121], [5.853, 7.341, 20.892], [4.112, 6.994, 22.835], [9.37, 7.251, 17.212], [0.608, 9.431, 23.423], [7.221, 9.033, 15.124], [7.719, 0.556, 18.309], [7.602, 9.434, 23.423], [9.549, 4.705, 17.379], [2.372, 4.819, 21.593], [0.613, 6.99, 22.841], [7.604, 3.87, 20.069], [7.627, 5.805, 21.094], [0.562, 3.87, 20.149], [8.698, 1.155, 12.495], [5.668, 1.701, 14.538], [5.861, 9.914, 21.562], [5.851, 2.657, 16.356], [2.365, 10.026, 17.78], [0.886, 5.708, 17.404], [9.493, 8.275, 18.97], [5.869, 2.882, 20.489], [2.358, 8.244, 22.703], [9.543, 3.248, 14.548], [2.172, 7.272, 17.234], [0.589, 1.341, 20.253], [9.365, 7.338, 20.896], [9.356, 9.908, 21.577], [2.42, 8.19, 18.977], [6.074, 7.431, 16.9], [2.671, 2.624, 14.622], [7.268, 4.138, 16.46], [2.521, 8.59, 15.604], [3.985, 3.522, 12.866], [10.252, 8.773, 13.533], [4.093, 5.975, 17.07], [8.289, 3.407, 12.483], [0.941, 3.997, 13.834], [1.509, 4.685, 15.788], [7.37, 7.69, 13.051], [4.478, 6.638, 7.038], [7.418, 0.457, 14.076], [4.588, 9.293, 15.277]]}, "notes_on_the_results": {"known_limit": "Where our DFT code holds a lanthanide's 4f shell in the core, it uses pslibrary's PAW files with an added f projector. That projector was set by agreement with VASP, so a repeat in VASP isn't wholly independent. "}, "run_times": ["melt and quench of 2 cells with the learned potential PET-MAD, 64 runs (158 atoms): 2,603 to 5,170 s each on 4 vCPUs (AMD EPYC, Intel Xeon).", "r²SCAN relaxation in our DFT code, 127 runs (158 atoms): 119 to 779 s each on 16 vCPUs (AMD EPYC, Intel Xeon).", "HSE06 single point in our DFT code, 4 runs (158 atoms): 431 to 1,361 s each on 16 vCPUs (AMD EPYC, Intel Xeon)."]}